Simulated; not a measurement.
{"formula": "Cr5Ir6Ga", "space_group": "Immm", "property": "altermagnetism and spin splitting", "method": {"name": "r²SCAN", "program": "dft", "known_error": "Its classing of a given order agreed with a second analysis for all 137 antiferromagnets in our tests, so it is as sure as the calculated order and structure."}, "notes": ["The values leave out spin–orbit coupling.", "The remaining notes are on the crystal's structure and ground state.", "r²SCAN can give a metal moments that are too large, or that the real one lacks, and can choose the wrong order.", "r²SCAN's large moments on Cr made several metals' volumes over 5% too large in our tests."], "structure": {"cell": {"a": 3.915, "b": 7.127, "c": 11.767}, "sites": [["Cr", "2a", 0, 0, 0], ["Cr", "4i", 0, 0, 0.3199], ["Cr", "4j", 0.5, 0, 0.1579], ["Ir", "4h", 0, 0.2361, 0.5], ["Ir", "8l", 0, 0.257, 0.1673], ["Ga", "2d", 0.5, 0, 0.5]], "relaxed_in": "r²SCAN", "starting_structure": "a calculated one from the Alexandria database"}, "values": {"is_altermagnet": false, "largest_spin_moment_within_a_sphere_μB": 2.66}, "ground_state": {"method": "r²SCAN", "program": "dft", "energy_above_hull_meV_per_atom": 0, "magnetic_order": "antiferromagnetic"}, "notes_on_the_results": {"notes": ["In the calculated order, spins are opposed in all of the Cr1–Cr3 pairs at 2.70 Å and in all of the Cr2–Cr3 pairs at 2.73 Å. An element's sites are numbered as they come in the structure. The real crystal's pattern can be another.", "It isn't an altermagnet, since a translation takes one spin's atoms to the other's, which makes the two spins' bands the same at every k-point. None of the orders that were searched is one."]}}